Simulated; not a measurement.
{"formula": "LiTl2Rh3F12", "space_group": "R-3m", "property": "relaxed structure and formation energy", "method": {"name": "r²SCAN", "program": "our DFT code", "known_error": "On oxides and halides in our tests, it missed measured formation enthalpies by 0.07 eV per atom and volumes by 1% on average. Its competing phases and elements may have used any of our builds. Put on one zero, their energies agreed within 0.13 meV per atom in nine of ten, but about one magnetic run in fifty ended in another state."}, "notes": ["A learned potential took the relaxation's first steps, and DFT finished it. No distortion of lower symmetry was looked for, except any that an order of spins or orbitals brings, so the crystal may be unstable against one.", "The values with spin–orbit coupling rest on a further run, with no atom moved. All the others leave it out. In our tests on six compounds, our DFT code and VASP differed by 0.01 eV per atom on average in the coupling's effect on the formation energy.", "The hull is built from a list of measured and predicted phases of these elements, in the same method. Most of those were relaxed by a learned potential and then loosely by DFT, which in a few left the potential's cell as it was.", "In our tests the cohesive energies of 22 transition metals missed by 0.4 eV per atom on average, and a compound carries its elements' errors in proportion.", "Without spin–orbit coupling, which lowers free atoms of Tl, Pb, Bi and Po, the cohesive energy is too high.", "A label such as F1 counts that element's sites, in the structure's order.", "The formation energy is relative to bcc Li, hcp Tl, fcc Rh and F₂ molecules.", "Our list of phases has no other structure of this formula, so none was compared.", "In our tests on compounds of Rh, Ir, Pd, Pt or Au with oxygen or a halogen, the gap in r²SCAN was typically 30 to 50% narrower than HSE06's, which may itself be too wide."], "structure": {"cell": {"a": 7.2, "c": 18.019}, "sites": [["Li", "3a", 0, 0, 0], ["Tl", "6c", 0, 0, 0.3493], ["Rh", "9d", 0.5, 0, 0.5], ["F", "18h", 0.1366, 0.8634, 0.1938], ["F", "18h", 0.1361, 0.8639, 0.9401]], "relaxed_in": "r²SCAN", "before_relaxation": {"source": "a calculated one from the Alexandria database", "space_group": "R-3m", "cell": {"a": 7.34, "c": 18.407}, "sites": [["Li", "3a", 0, 0, 0], ["Tl", "6c", 0, 0, 0.3494], ["Rh", "9d", 0.5, 0, 0.5], ["F", "18h", 0.1363, 0.8637, 0.1924], ["F", "18h", 0.138, 0.862, 0.9401]]}}, "values": {"formation_energy_eV_per_atom": -2.007, "energy_above_hull_meV_per_atom": 18, "cohesive_energy_eV_per_atom": 3.82, "band_gap_eV": 1.67, "gap_is_direct": true, "least_direct_gap_eV": 1.67, "density_g_per_cm3": 5.87, "volume_Å3_per_atom": 14.98, "magnetic_order": "none", "formation_energy_with_spin_orbit_eV_per_atom": -1.988, "band_gap_with_spin_orbit_eV": 1.59, "least_direct_gap_with_spin_orbit_eV": 1.59, "dimensions_of_bonding": 3, "is_polar": false, "nearest_neighbours_Å": {"Rh–F": 1.96, "Li–F": 2.01, "Tl–F": 2.81}, "neighbours": {"Li": "6 F at 2.01 Å [LiF₆ octahedron, angles 86 to 94°]", "Tl": "9 F (3 at 2.81, 3 at 3.28 and 3 at 3.31 Å) [6 more F at 3.71 Å]", "Rh": "6 F (2 at 1.96 and 4 at 1.98 Å) [RhF₆ octahedron, angles 83 to 97°]", "F1": "2 Rh at 1.98 Å (131° apart) and 2 Tl at 3.28 and 3.31 Å", "F2": "1 Rh at 1.96 Å, 1 Li at 2.01 Å and 1 Tl at 2.81 Å"}, "shortest_distances_of_other_pairs_Å": {"Rh–Rh": 3.6, "Li–Rh": 3.65, "Tl–Rh": 3.89}, "lowest_mixture_of_other_formulas": [{"formula": "TlRhF4", "space_group": "C2/c", "share_of_atoms": 0.667, "formation_energy_eV_per_atom": -1.897, "structure_is_from": "OQMD"}, {"formula": "LiRhF4", "space_group": "I4_1/a", "share_of_atoms": 0.333, "formation_energy_eV_per_atom": -2.281, "structure_is_by_analogy": true}], "energy_above_that_mixture_meV_per_atom": 18}, "notes_on_the_results": {"notes": ["Through its 6 F, Li shares corners with 6 Tl and 6 Rh. Through its 9 F, Tl shares faces with 3 Rh, edges with 3 Tl, and corners with 3 Li and 6 Rh. Through its 6 F, Rh shares faces with 2 Tl, and corners with 2 Li, 4 Tl and 4 Rh (Rh–F–Rh 131°).", "No moments survive from a start with parallel spins.", "The band gap is direct, at the zone-boundary point k = (0, 0, 1.5). Here k is in the reciprocal axes of the conventional cell."]}, "run_times": {"relaxation_and_ground_state": ["The learned potential PET-MAD, first guess at the structure, which DFT may not use (18 atoms): 13 s on 4 vCPUs (AMD EPYC).", "Our DFT code, r²SCAN single point, 2 runs (18 atoms): 9 s (3×3×3 k-mesh) and 15 s (50 k-points, spin-polarised) on 4 vCPUs (Intel Xeon).", "Our DFT code, r²SCAN relaxation (18 atoms, 50 k-points, 6 steps): 15 s on 4 vCPUs (Intel Xeon).", "Our DFT code, r²SCAN relaxation (18 atoms, 162 k-points, 2 steps): 6 s on 16 vCPUs (Intel Xeon).", "Our DFT code, r²SCAN single point with band energies, 2 runs (18 atoms, 50 k-points): 12 s (bands at 6 k-points) and 18 s (bands at 32 k-points) on 4 vCPUs (Intel Xeon).", "Our DFT code, r²SCAN+SOC single point with band energies (18 atoms, 3×3×3 k-mesh, bands at 7 k-points): 7 s on 16 vCPUs (Intel Xeon).", "Together these used 8.9 vCPU-minutes."]}}